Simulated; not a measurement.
{"formula": "BiTeCl", "space_group": "P6_3mc", "property": "the band gap in LAK, TASK, mTASK or HLE17, semilocal stand-ins for a hybrid", "method": {"name": "a meta-GGA made for gaps, starting from the crystal as relaxed in r²SCAN+rVV10", "program": "VASP 6.6.1", "settings": {"functional": "HLE17"}, "run_in": "HLE17", "in_general": "Each meta-GGA is self-consistent on the ground state's structure and magnetic order, without spin–orbit coupling. Against measured gaps, our mean signed errors for s–p semiconductors and for insulators over 4.5 eV were: TASK +0.1 and −0.5 eV, mTASK +0.4 and +0.5, LAK −0.2 and −2.4, HLE17 −0.3 and −1.7, and r²SCAN −0.6 and −2.5. All were low for oxides with empty d shells, and TASK averaged −0.7 in oxides and fluorides. VASP gives the levels, and our own scripts find the band edges. Any check in GPAW calls Libxc through a wrapper of our own for LAK and HLE17, and makes some of its PAW files afresh.", "caveats": ["HLE17's authors scaled its exchange and correlation empirically, partly to match semiconductors' measured band gaps, and this crystal may have been among those used."]}, "structure": {"cell": {"a": 4.257, "c": 12.628}, "sites": [["Bi", "2b", "1/3", "2/3", 0], ["Te", "2b", "1/3", "2/3", 0.3619], ["Cl", "2a", 0, 0, 0.1324]], "relaxed_in": "r²SCAN+rVV10", "starting_structure": "a calculated one from the Materials Project"}, "values": {"band_gap_in_HLE17_in_eV": 1.74, "excess_of_the_least_direct_gap_over_the_band_gap_in_HLE17_in_eV": 0.02}, "notes_on_the_results": {"notes": ["Band gap in HLE17, by VASP, on the structure that r²SCAN+rVV10 gave: 1.74 eV, indirect, from a point near k = (0.03, 0.03, 0) to Γ. At their nearest, the two edges' k-points lie 0.09 Å⁻¹ apart. The least direct gap is 1.76 eV, at Γ. Here k is in the reciprocal axes of the conventional cell.", "Band gap in r²SCAN+rVV10 itself, by our DFT code in the ground state: 1.51 eV, indirect, from a point near k = (0.03, 0.02, 0) to Γ."]}, "run_times": {"this_calculation": ["VASP, HLE17 ground state and band-edge search (6 atoms, 54 k-points): 3.5 min on 16 vCPUs (AMD EPYC)."]}}